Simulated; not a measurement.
{"formula": "SmOBr", "space_group": "P4/nmm", "property": "infrared spectrum", "method": {"name": "r²SCAN+rVV10, from the harmonic vibrations at Γ and the Born charges, with the response to a field in r²SCAN", "program": "our DFT code", "known_error": "In our tests of r²SCAN on 200 measured infrared and Raman lines of 41 crystals, half of the frequencies were within 1.6% and nine in ten within 7%, soft ones worst, but no intensity was compared with a measurement; none of those tests used our PAW files with 4f in the core."}, "notes": ["By symmetry, the optical modes are 2A1g + B1g + 3Eg, seen in Raman spectra alone; and 2A2u + 2Eu, seen in infrared spectra alone.", "Only a few kinds of bond are examined in naming a mode's motion, so it may also stretch others.", "The lines are at their harmonic, transverse frequencies. Stability away from Γ wasn't calculated. Intensities are areas, averaged over directions and for a mole of the formula as it's written. A relative one has the largest as 100, and is null where symmetry forbids the line. Brackets give the direction of the field that is absorbed. Only the main shares of the kinetic energy are given.", "The remaining notes are on the crystal's structure and ground state.", "Sm is calculated as trivalent, with its 4f electrons held in the core, so their moment and levels are left out. Its PAW file is pslibrary's, regenerated with an added f projector that was set by agreement with VASP.", "Sm's empty 4f level may really lie below the conduction band, and narrow the gap.", "The gap in r²SCAN+rVV10 is usually too narrow, unless a real 4f level lies inside it."], "values": {"infrared_active_lines": 4, "strongest_line_cm-1": 368, "its_intensity_km_per_mol": 1217, "total_intensity_km_per_mol": 1685, "highest_polar_longitudinal_frequency_cm-1": 573, "lines": [{"frequency_cm-1": 87, "symmetry": "Eu (⊥ c)", "relative_intensity": 9, "raman_active": false, "kinetic_energy": "Br 67%, Sm 31%"}, {"frequency_cm-1": 96, "symmetry": "Eg", "relative_intensity": null, "raman_active": true, "kinetic_energy": "Br 91%"}, {"frequency_cm-1": 114, "symmetry": "A2u (∥ c)", "relative_intensity": 3, "raman_active": false, "kinetic_energy": "Br 67%, Sm 33%"}, {"frequency_cm-1": 126, "symmetry": "A1g", "relative_intensity": null, "raman_active": true, "kinetic_energy": "Br 89%"}, {"frequency_cm-1": 127, "symmetry": "Eg", "relative_intensity": null, "raman_active": true, "kinetic_energy": "Sm 90%"}, {"frequency_cm-1": 196, "symmetry": "A1g", "relative_intensity": null, "raman_active": true, "kinetic_energy": "Sm 89%"}, {"frequency_cm-1": 368, "symmetry": "Eu (⊥ c)", "relative_intensity": 100, "raman_active": false, "kinetic_energy": "O 92%", "motion": "stretches Sm–O"}, {"frequency_cm-1": 381, "symmetry": "B1g", "relative_intensity": null, "raman_active": true, "kinetic_energy": "O 100%", "motion": "stretches Sm–O"}, {"frequency_cm-1": 508, "symmetry": "A2u (∥ c)", "relative_intensity": 26, "raman_active": false, "kinetic_energy": "O 93%", "motion": "stretches Sm–O"}, {"frequency_cm-1": 516, "symmetry": "Eg", "relative_intensity": null, "raman_active": true, "kinetic_energy": "O 99%", "motion": "stretches Sm–O"}]}, "structure": {"origin_choice": 2, "cell": {"a": 3.94, "c": 7.909}, "sites": [["Sm", "2c", 0.25, 0.25, 0.1479], ["O", "2a", 0.75, 0.25, 0], ["Br", "2c", 0.25, 0.25, 0.6531]], "relaxed_in": "r²SCAN+rVV10", "starting_structure": "a measured one from the Crystallography Open Database"}, "ground_state": {"method": "r²SCAN+rVV10", "program": "our DFT code", "energy_above_hull_meV_per_atom": 0, "magnetic_order_without_4f_moments": "none"}, "notes_on_the_results": {"notes": ["The Born charges, as means over directions and each element's atoms, are 3.96 for Sm, −2.65 for O and −1.31 for Br."]}, "run_times": {"this_property": ["Our DFT code, r²SCAN+rVV10 finite-difference Γ-point phonons with their ground state (6 atoms, 64 k-points): 4.1 min on 4 vCPUs (Intel Xeon).", "Our DFT code, r²SCAN DFPT permittivity and Born charges with their ground state (6 atoms, 64 k-points, 64-point k-mesh for the field's response in a reduced basis, 448-point k-mesh for the sum of the electric susceptibility): 60 s on 4 vCPUs (AMD EPYC).", "Together these used 20 vCPU-minutes."]}}